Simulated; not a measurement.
{"formula": "CsI", "space_group": "Pm-3m", "property": "an insulator's optical gap, which is its quasiparticle gap less the exciton's binding", "method": {"name": "G₀W₀ with the Bethe–Salpeter equation, starting from the crystal as relaxed in r²SCAN+rVV10", "program": "dft", "as_run": ["Optical gap by G₀W₀ and the Bethe–Salpeter equation, in the DFT code, from r²SCAN's states on its structure from r²SCAN+rVV10. Spin–orbit coupling, phonons and the ions' screening are left out."], "by_quantity": ["optical gap: G₀W₀ and the Bethe–Salpeter equation, for the lowest exciton, which may be dark or indirect; estimated for the indirect exciton, with the direct one at 5.87 eV"], "in_general": "The lowest singlet exciton's binding energy is taken off G₀W₀'s gap from r²SCAN, which copper can make 1 eV too low. Spin–orbit coupling, phonons and the ions' screening are left out. The result missed 45 measured optical gaps above 3 eV by 0.4 eV on average, against HSE06's 0.8. It was 0.3 eV too high in d⁰ and f⁰ oxides under 5 eV, probably partly because our basis is incomplete, and averaged 0.3 too low above 5 eV. The DFT code calculates the quasiparticle levels and solves the equation. Our own scripts extrapolate both in k-points and basis, subtract the binding from the gap, and use the Wannier–Mott formula for an exciton that is too wide.", "caveats": ["No parameter was fitted to measurement, but r²SCAN is G₀W₀'s usual start here because it came nearest to measured gaps in tests, which may have included this crystal."]}, "notes": ["Optical gap by G₀W₀ and the Bethe–Salpeter equation, in the DFT code, from r²SCAN's states on its structure from r²SCAN+rVV10. Spin–orbit coupling, phonons and the ions' screening are left out."], "structure": {"cell": {"a": 4.537}, "sites": [["Cs", "1a", 0, 0, 0], ["I", "1b", 0.5, 0.5, 0.5]], "relaxed_in": "r²SCAN+rVV10", "starting_structure": "a measured one from the Crystallography Open Database"}, "values": {"optical_gap_by_G₀W₀_and_the_Bethe–Salpeter_equation_in_eV": "5.78 (estimated for the indirect exciton, with the direct one at 5.87 eV)", "energy_of_the_lowest_direct_exciton_by_G₀W₀_and_the_Bethe–Salpeter_equation_in_eV": 5.87, "excess_of_the_least_direct_gap_over_the_band_gap_by_G₀W₀_before_the_exciton_in_eV": 0.08, "binding_energy_of_the_exciton_that_the_optical_gap_counts_in_eV": 0.55, "band_gap_by_G₀W₀_before_the_exciton_in_eV": 6.33, "is_found_to_have_a_dark_or_weak_lowest_exciton_with_no_bright_line_within_0.4_eV_(counted_as_no_if_its_brightness_isn't_calculated)": false}, "notes_on_the_results": {"notes": ["Band gap by G₀W₀: 6.33 eV, indirect, from M to Γ. The least direct gap is 6.42 eV, at Γ.", "On r²SCAN's bands, all moved by one shift, the equation binds the lowest singlet exciton by 0.62 eV below the least direct gap, with an electronic permittivity of 2.86 in the random-phase approximation, after numerical corrections to the 0.62 and 0.60 eV that meshes of 512 and 864 k-points give. On G₀W₀'s own levels, by a run on a coarse mesh, that becomes 0.55 eV.", "The lowest singlet (3 states alike) is bright.", "Optical gap: 5.78 eV, with a numerical error of about 0.06 eV. That is an estimate of the indirect exciton's energy. Only the direct exciton is calculated, which lies at 5.87 eV, and the indirect one is taken to be bound as strongly. A compact exciton gains less from an indirect gap, so the real edge may lie somewhat higher. Light makes an indirect exciton only with a phonon, so absorption begins weakly.", "Spin–orbit coupling narrows r²SCAN's gap by 0.25 eV, which isn't included."], "on_the_method": {"caveats": ["Optical gap: 5.78 eV, with a numerical error of about 0.06 eV. That is an estimate of the indirect exciton's energy."], "uncertainty_of_the_calculation": {"optical gap": "0.06 eV"}}}, "run_times": {"this_calculation": ["G₀W₀@r²SCAN quasiparticle energies with their ground state, 6 runs (2 atoms): from 4 s (4 k-points, 225 bands, 100 eV screening cutoff) to 3.6 min (4 k-points, 1,709 bands, 400 eV screening cutoff) on 4 vCPUs (Intel Xeon), summing to 4.8 min.", "r²SCAN+rVV10 single point with band energies (2 atoms, 5×5×5 k-mesh, bands at 6 k-points): 2 s on 4 vCPUs (Intel Xeon).", "r²SCAN single point, 2 runs (2 atoms): 2 s (5×5×5 k-mesh) and 2 s (500 k-points) on 4 vCPUs (Intel Xeon).", "r²SCAN single point with band energies, 4 runs (2 atoms): from 2 s (5×5×5 k-mesh, bands at 51 k-points) to 3 s (500 k-points, bands at 53 k-points) on 4 vCPUs (Intel Xeon), summing to 9 s.", "r²SCAN DFPT permittivity and Born charges with their ground state (2 atoms, 128 k-points, 128-point k-mesh for the field's response in a reduced basis, 432-point k-mesh for the sum of the electric susceptibility): 15 s on 4 vCPUs (Intel Xeon).", "BSE@r²SCAN singlet and triplet excitons with their ground state and RPA screening, 5 runs (2 atoms): from 3 s (4×4×4 k-mesh, 3 valence and 4 conduction bands, 75 empty bands in the screening, 50 eV screening cutoff) to 57 s (864 k-points, 3 valence and 4 conduction bands, 75 empty bands in the screening, 50 eV screening cutoff) on 16 vCPUs, summing to 96 s.", "BSE@G₀W₀@r²SCAN singlet exciton with its quasiparticle energies and ground state (2 atoms, 4×4×4 k-mesh, 3 valence and 4 conduction bands, 212 empty bands in the screening, 100 eV screening cutoff): 9 s on 16 vCPUs (Intel Xeon).", "r²SCAN+SOC single point with band energies (2 atoms, 5×5×5 k-mesh, with a search for the band edges over many further k-points): 12 s on 4 vCPUs (Intel Xeon).", "Together these used 50 vCPU-minutes."]}}